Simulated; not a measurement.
{"formula": "Sr(IO3)2·H2O", "space_group": "C2/c", "property": "dielectric response", "method": {"name": "r²SCAN perturbation theory, at 0 K", "program": "dft"}, "notes": ["Harmonic stretches of bonds to H lie several per cent above the real ones.", "Any group that turns in the real crystal, and would add to the static permittivity, is held here in one orientation.", "The indices and the reflectance, at normal incidence, hold well below the gap and above the vibrations, and the polarisability is by Clausius and Mossotti's relation. A single permittivity is a mean over directions, and the single index and the reflectance follow from the mean electronic permittivity. The principal indices are listed lowest first, and the birefringence is their spread.", "Tensors have x along a and y in the plane of a and b, and a Born tensor is that of the atom at its site's listed position, with a row for each direction of the field. An element's sites are numbered in the structure's order.", "The listed frequencies are harmonic, at Γ and transverse, with each degenerate set given once, and a negative one is imaginary. Stability away from Γ wasn't calculated.", "The values leave out spin–orbit coupling.", "The remaining notes are on the crystal's structure and ground state.", "The gap in r²SCAN is typically 20 to 30% too narrow, by our tests."], "caution": "Some of these results are doubtful; see the notes after them.", "values": {"static_permittivity": 10.8, "electronic_permittivity": 3.3, "ionic_permittivity": 7.51, "refractive_index": 1.82, "principal_refractive_indices": [1.764, 1.811, 1.876], "birefringence": 0.113, "reflectance_below_the_gap": 0.084, "electronic_polarisability_Å3_per_formula_unit": 17.3, "static_permittivity_tensor": [[15.9, 0, 5.16], [0, 7.04, 0], [5.16, 0, 9.47]], "electronic_permittivity_tensor": [[3.3, 0, 0.06], [0, 3.11, 0], [0.06, 0, 3.51]], "born_charges_e": [{"site": "Sr", "mean": 2.76, "tensor": [[2.47, 0, 0.13], [0, 2.84, 0], [0.03, 0, 2.97]]}, {"site": "H", "mean": 0.57, "tensor": [[0.45, -0.07, -0.05], [-0.17, 0.45, 0.36], [-0.17, 0.26, 0.83]]}, {"site": "I", "mean": 3.37, "tensor": [[3.4, -0.87, 0.23], [-0.51, 2.97, 0.43], [0.33, 0.51, 3.75]]}, {"site": "O1", "mean": -1.17, "tensor": [[-1.01, 0, 0.01], [0, -1.22, 0], [0.15, 0, -1.29]]}, {"site": "O2", "mean": -1.67, "tensor": [[-1.63, -0.69, -0.64], [-0.08, -1.79, -0.21], [-0.33, -0.22, -1.6]]}, {"site": "O3", "mean": -1.48, "tensor": [[-1.25, 0.29, -0.37], [0.21, -1.33, 0.3], [-0.73, 0.71, -1.86]]}, {"site": "O4", "mean": -1.59, "tensor": [[-1.7, 0.06, 0.76], [0.39, -1.11, -0.51], [0.8, -0.09, -1.95]]}], "infrared_active_frequencies_cm-1": [61, 69, 74, 89, 102, 122, 131, 143, 154, 164, 175, 202, 205, 253, 280, 314, 326, 341, 370, 387, 390, 528, 644, 693, 729, 737, 745, 789, 815, 825, 1610, 3525, 3588], "permittivity_that_each_adds": [1.54, 0.01, 2.58, 0.04, 0.38, 0.31, 0.35, 0.01, 0.31, 0.36, 0.0, 0.08, 0.11, 0.02, 0.06, 0.21, 0.19, 0.02, 0.01, 0.18, 0.04, 0.11, 0.1, 0.01, 0.14, 0.08, 0.17, 0.01, 0.01, 0.05, 0.0, 0.01, 0.01], "other_optical_frequencies_cm-1": [-7, 52, 69, 74, 94, 101, 115, 116, 120, 135, 163, 163, 185, 187, 213, 216, 255, 287, 316, 335, 349, 355, 384, 387, 549, 649, 698, 717, 728, 755, 793, 828, 840, 1609, 3524, 3590], "highest_polar_longitudinal_frequency_cm-1": 3606}, "structure": {"cell": {"a": 13.26, "b": 7.738, "c": 8.906, "beta": 133.09}, "sites": [["Sr", "4e", 0, 0.1589, 0.25], ["H", "8f", 0.0269, 0.2384, 0.8618], ["I", "8f", 0.1889, 0.4674, 0.704], ["O", "4e", 0, 0.8338, 0.25], ["O", "8f", 0.0816, 0.3372, 0.0926], ["O", "8f", 0.1437, 0.0667, 0.621], ["O", "8f", 0.183, 0.4132, 0.5001]], "relaxed_in": "r²SCAN", "starting_structure": "a measured one from the Crystallography Open Database"}, "ground_state": {"method": "r²SCAN", "program": "dft", "energy_above_hull_meV_per_atom": 5, "magnetic_order": "none"}, "notes_on_the_results": {"notes": ["Of the 7.51 that the ions add to the mean permittivity, 2.58 comes from the vibration at 74 cm⁻¹ (kinetic energy 68% O and 28% Sr) and 1.54 from that at 61 cm⁻¹ (59% O, 24% I and 16% Sr).", "The lowest optical vibration's kinetic energy is 59% O, 25% Sr and 15% I, and the highest one's 92% H.", "The lowest frequency is too near zero to tell whether the crystal would distort, since for such a vibration a real one under 28 cm⁻¹ can't be told from an imaginary one.", "By site, the lowest vibration's kinetic energy is 40% O1, 25% Sr, 15% I and 11% O3.", "The structure's symmetry forbids piezoelectricity."], "on_the_method": {"known_error": "In our tests against measurements, in r²SCAN, electronic permittivities of main-group and closed-shell compounds were typically 4% too high (65 crystals), and static ones under 20 were 4% off (85, mostly measured at room temperature), but no tested crystal was molecular or hydrogen-bonded."}}, "run_times": {"this_property": ["r²SCAN DFPT Γ-point phonons, permittivity and Born charges with their ground state (24 atoms, 3×3×3 k-mesh, further k-points of its own for the field's response): 40 s on 16 vCPUs (AMD EPYC)."]}}